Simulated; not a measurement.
{"formula": "Ca2ZrSnO6", "space_group": "R3", "property": "elastic stiffness", "method": {"name": "r²SCAN, from the stresses under strains of about 1% with the atoms relaxed, at 0 K", "program": "dft", "known_error": "In our tests of r²SCAN on semiconductors and insulators without moments, the bulk modulus was typically 6% from the measured one (167 crystals), and the shear modulus 4%, mostly too high (57)."}, "notes": ["The constants are the independent ones, in Voigt's notation, with x along a and y in the plane of a and b.", "The first three moduli are a polycrystal's, as Hill's means of Reuss's and Voigt's bounds, and they give the sound speeds and the Debye temperature. The hydrostatic bulk modulus is a single crystal's, in the limit of zero pressure. The minimum conductivity is Cahill's estimate of what vibrations alone would carry in the same solid fully disordered, at high temperature, and isn't the crystal's.", "An elastically stable crystal can still have unstable vibrations.", "The values leave out spin–orbit coupling.", "The remaining notes are on the crystal's structure and ground state.", "The gap in r²SCAN is typically 20 to 30% too narrow, by our tests."], "values": {"bulk_modulus_GPa": 160, "shear_modulus_GPa": 81.3, "young_modulus_GPa": 209, "poisson_ratio": 0.28, "elastically_stable": true, "elastic_constants_GPa": {"C11": 298, "C12": 131, "C13": 104, "C33": 203, "C44": 86.7, "C14": -2.9, "C15": -1.5}, "density_g_per_cm3": 4.95, "hydrostatic_bulk_modulus_GPa": 156, "bulk_modulus_bounds_GPa": [156, 164], "shear_modulus_bounds_GPa": [80.6, 82.1], "universal_anisotropy_index": 0.15, "bulk_over_shear_modulus": 1.97, "young_moduli_along_x_y_z_GPa": [220, 220, 152], "linear_compressibilities_along_x_y_z_per_TPa": [1.51, 1.51, 3.38], "longitudinal_sound_speed_km_per_s": 7.36, "transverse_sound_speed_km_per_s": 4.05, "mean_sound_speed_km_per_s": 4.52, "debye_temperature_K": 573, "minimum_lattice_thermal_conductivity_W_per_m_K": 1.6}, "structure": {"cell": {"a": 5.631, "c": 14.148}, "sites": [["Ca", "3a", 0, 0, 0], ["Ca", "3a", 0, 0, 0.4991], ["Zr", "3a", 0, 0, 0.2274], ["Sn", "3a", 0, 0, 0.7259], ["O", "9b", 0.0771, 0.344, 0.799], ["O", "9b", 0.0805, 0.732, 0.3002]], "relaxed_in": "r²SCAN", "starting_structure": "a calculated one from the Alexandria database"}, "ground_state": {"method": "r²SCAN", "program": "dft", "energy_above_hull_meV_per_atom": 21, "magnetic_order": "none"}, "notes_on_the_results": {"notes": ["The remaining notes are on the crystal's structure and ground state.", "The crystal lies 21 meV per atom above another structure of this formula, one from our own calculations in space group P2_1/c."]}, "run_times": {"this_property": ["r²SCAN relaxation in a fixed cell for the elastic constants, 4 runs (10 atoms, 5×5×5 k-mesh, 5 steps): 13 to 15 s each on 16 vCPUs (AMD EPYC), summing to 57 s.", "r²SCAN relaxation in a fixed cell for the elastic constants (10 atoms, 5×5×5 k-mesh, 1 step): 11 s on 4 vCPUs (AMD EPYC).", "Together these used 16 vCPU-minutes."]}}